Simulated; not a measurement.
{"formula": "SrGa2Si2O8", "space_group": "P2_1/c", "property": "point defect", "of": {"defect": "N on O's site", "site": ["O", "4e", 0.2747, 0.6441, 0.0067]}, "method": {"name": "HSE06 supercell at one k-point, with the atoms held where r²SCAN left them after a search in PBEsol, and corrected for its size", "program": "VASP 6.6.1, with our DFT code for the band gap and the permittivities, and pydefect 0.10.1 for the correction"}, "notes": ["The remaining notes are on the crystal's structure and ground state.", "The gap in r²SCAN is typically 20 to 30% too narrow, by our tests."], "caution": "Some of these results are doubtful; see the notes after them.", "values": {"stable_charges": null, "transition_levels": null}, "structure": {"cell": {"a": 8.406, "b": 9.512, "c": 9.01, "beta": 90.72}, "sites": [["Sr", "4e", 0.2484, 0.0865, 0.1113], ["Ga", "4e", 0.0731, 0.6902, 0.0534], ["Ga", "4e", 0.4305, 0.0747, 0.7282], ["Si", "4e", 0.0595, 0.0817, 0.7435], ["Si", "4e", 0.4463, 0.7008, 0.062], ["O", "4e", 0.0115, 0.0689, 0.3098], ["O", "4e", 0.0593, 0.6285, 0.6232], ["O", "4e", 0.0635, 0.1932, 0.6074], ["O", "4e", 0.2365, 0.0741, 0.8197], ["O", "4e", 0.2747, 0.6441, 0.0067], ["O", "4e", 0.4261, 0.1965, 0.5727], ["O", "4e", 0.4382, 0.6363, 0.6193], ["O", "4e", 0.4842, 0.0985, 0.3058]], "relaxed_in": "r²SCAN", "starting_structure": "a calculated one from the Materials Project"}, "ground_state": {"method": "r²SCAN", "program": "our DFT code", "energy_above_hull_meV_per_atom": 0, "magnetic_order": "none"}, "notes_on_the_results": {"notes": ["Charges from +3 to −1 were calculated, in a supercell of 104 atoms whose images lie 12.2 Å apart. There, at one mean-value k-point, away from Γ, VASP relaxed 17 defect structures with PBEsol, and then, with r²SCAN, the best at each charge that the defect held. A relaxation stops, often at its first step in the second functional, once it is predicted to gain under 4 meV more in the first or 8 meV in the second, and that gain is counted. One that runs out of steps may have up to 50 meV left. The size correction (after Kumagai and Oba) uses a static permittivity of 6.5 to 7.1 by axis. Of three sites it is on the one that is lowest at a charge of −1, by 0.28 and 0.47 eV in PBEsol. Its other charges were started only there, and on another site its levels may differ. Of the eight sites that O has, only three were calculated.", "VASP then ran HSE06 on five of the defect's structures and on the perfect cell, with the atoms held. Those are the states that were stable in r²SCAN or might become so, and the hybrid hasn't tested any other charge. The valence-band top is the perfect cell's highest level, moved by r²SCAN's step from its k-point to the true top, and the gap of 6.0 eV is HSE06's by our DFT code.", "Its levels in HSE06 aren't settled, since not every run finished soundly.", "Counting from the valence-band top, the study from r²SCAN's energies, in the same gap, has (+2/+1) at 0.58 eV; (+1/0) at 0.72 eV; (0/−1) at 3.09 eV.", "These further numbers aren't settled. By HSE06's own states, at +2, +1, 0 and −1, (+2/+1) lies 0.64 eV above the valence-band top, (+1/0) lies 0.86 eV above the valence-band top and (0/−1) lies 2.86 eV below the conduction-band bottom.", "The remaining notes are on the crystal's structure and ground state.", "Learned potentials relaxed some other structures of this formula and put them higher, and DFT didn't calculate them, so one may still be lower."], "on_the_method": {"known_error": "Only two deep acceptors' levels were checked, which were 0.06 and 0.13 eV deeper than measured."}}, "run_times": {"this_property": ["Our DFT code, r²SCAN single point (52 atoms, 16 k-points): 17 s on 16 vCPUs (Intel Xeon).", "Our DFT code, HSE06 single point (52 atoms, 8 k-points): 2.5 min on 32 vCPUs (Intel Xeon).", "Our DFT code, r²SCAN single point with band energies (52 atoms, 36 k-points, bands at 4 k-points): 33 s on 16 vCPUs (Intel Xeon).", "Our DFT code, r²SCAN DFPT Γ-point phonons, permittivity and Born charges with their ground state (52 atoms, 16 k-points, further k-points of its own for the field's response): 5.0 min on 16 vCPUs (Intel Xeon).", "pydefect, finite-size charge corrections, 21 runs: 2 to 3 s each on 4 vCPUs (AMD EPYC), summing to 50 s.", "Its runs, timed or not, include those on the perfect crystal, and the semilocal search for the defect's structures."]}}